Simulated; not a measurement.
{"formula": "Li2NdPmSe4", "space_group": "P2/m", "property": "effective masses", "method": {"name": "r²SCAN without spin–orbit coupling or phonons, as the bare bands' conductivity masses, averaged over each edge's carriers at 300 K", "program": "Our DFT code and BoltzTraP2 26.3.1", "known_error": "We have no test with 4f electrons in the core, and in our tests against HSE06 with spin–orbit coupling, r²SCAN's mean masses were 8% off for the electrons of 12 semiconductors and 13% off for the holes of nine, which were mostly too light."}, "notes": ["A carrier's mass is the harmonic mean over directions.", "The distance to the next band is the least at one k-point, among the states within 0.1 eV of the edge.", "Real 4f levels, which are left out, can lie within the gap, and then take the place of a band edge.", "Coordinates of k are in the reciprocal axes of the conventional cell.", "The remaining notes are on the crystal's structure and ground state.", "Nd and Pm are calculated as trivalent, with their 4f electrons held in the core, so those moments and levels are left out. Their PAW files are pslibrary's, regenerated with an added f projector that was set by agreement with VASP.", "The gap in r²SCAN is typically 20 to 30% too narrow, by our tests."], "structure": {"cell": {"a": 6.965, "b": 4.185, "c": 7.249, "beta": 110.3}, "sites": [["Li", "1a", 0, 0, 0], ["Li", "1f", 0, 0.5, 0.5], ["Nd", "1e", 0.5, 0.5, 0], ["Pm", "1g", 0.5, 0, 0.5], ["Se", "2m", 0.2422, 0, 0.7458], ["Se", "2n", 0.243, 0.5, 0.2493]], "relaxed_in": "r²SCAN", "starting_structure": "a calculated one from the Alexandria database"}, "values": {"electron_mass_mₑ": 0.46, "electron_masses_by_direction_mₑ": {"at 8° from c": 0.42, "along b": 0.44, "at 8° from the normal to the bc plane": 0.52}, "electron_density_of_states_mass_mₑ": 0.95, "effective_density_of_conduction_states_at_300_K_per_cm3": 2.3e+19, "conduction_bottom_at": "zone-boundary point k = (0.5, 0.5, −0.5)", "distance_to_the_next_conduction_band_eV": 0.01, "hole_mass_mₑ": 0.74, "hole_masses_by_direction_mₑ": {"normal to the bc plane": 0.34, "along b": 1.9, "along c": 1.9}, "hole_density_of_states_mass_mₑ": 1.5, "effective_density_of_valence_states_at_300_K_per_cm3": 4.4e+19, "valence_top_at": "Γ", "distance_to_the_next_valence_band_eV": 0.15}, "ground_state": {"method": "r²SCAN", "program": "our DFT code", "energy_above_hull_meV_per_atom": 0, "magnetic_order_without_4f_moments": "none"}, "notes_on_the_results": {"notes": ["The conduction band comes within 0.02 eV of its bottom at Γ too."]}, "run_times": {"this_property": ["Our DFT code, r²SCAN single point with band energies (8 atoms, 48 k-points, bands at 78 k-points): 10 s on 4 vCPUs (Intel Xeon).", "Our DFT code, r²SCAN single point with band energies, 4 runs (8 atoms, 48 k-points): from 11 s (bands at 264 k-points) to 24 s (bands at 298 k-points) on 16 vCPUs (Intel Xeon), summing to 61 s.", "BoltzTraP2, band interpolation and Boltzmann transport (8 atoms, 5 bands, 604 irreducible k-points): 5 s on 4 vCPUs (AMD EPYC).", "Together these used 17 vCPU-minutes."]}}